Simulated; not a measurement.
{"formula": "C", "space_group": "Fd-3m", "property": "the elastic constants, and the bulk, shear and Young's moduli", "method": {"name": "small strains, starting from the crystal as relaxed in r²SCAN+D4", "program": "our DFT code", "run_in": "r²SCAN+D4", "as_run": ["Our DFT code strained the relaxed crystal, in r²SCAN+D4."], "in_general": "The cell is strained slightly along each independent direction, its atoms are relaxed, and the elastic constants are read from the stresses, in the ground state's own method and magnetic order. The moduli are Hill's means for a dense polycrystal at 0 K. They say how a perfect crystal gives at first, and nothing of when it yields or breaks. Our DFT code, VASP or ABINIT gives the forces and stresses, and our own scripts fit the constants to them. Outside our DFT code they also relax the atoms, and they correct VASP's stress for its cutoff."}, "notes": ["Our DFT code strained the relaxed crystal, in r²SCAN+D4."], "structure": {"origin_choice": 2, "cell": {"a": 3.555}, "sites": [["C", "8a", 0.125, 0.125, 0.125]], "relaxed_in": "r²SCAN+D4", "starting_structure": "a measured one from the Crystallography Open Database"}, "values": {"bulk_modulus_in_GPa": 455, "shear_modulus_in_GPa": 553, "Young's_modulus_in_GPa": 1181}, "notes_on_the_results": {"notes": ["Elastic constants in GPa (atoms relaxed under strains of about 1%): C₁₁ = 1120, C₁₂ = 123, C₄₄ = 593.", "A polycrystal, by Hill's mean: bulk modulus 455 GPa, shear modulus 553 GPa, Young's modulus 1181 GPa, Poisson's ratio 0.07.", "A scan of these strained cells with the program dftd4 found no sharp step in D4."]}, "run_times": {"this_calculation": ["Our DFT code, r²SCAN+D4 relaxation in a fixed cell for the elastic constants, 3 runs (2 atoms, 12×12×12 k-mesh): from 2 s (1 step) to 3 s (3 steps) on 4 vCPUs (Intel Xeon), summing to 8 s.", "dftd4, D4 dispersion coefficients under strain (2 atoms): 1 s on 4 vCPUs (AMD EPYC).", "Together these used 36 vCPU-seconds."]}}